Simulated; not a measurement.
{"formula": "Ca2SnSbO6", "space_group": "P2_1/m", "property": "band gap", "method": {"name": "HSE06, without phonons or spin–orbit coupling, but for the values that name the coupling", "program": "dft", "known_error": "In our tests HSE06 closed several narrow gaps, of up to 0.3 eV, and an optical one of 0.75 eV. A zero can also be false where the real crystal has a lower symmetry."}, "notes": ["The calculation keeps the crystal's symmetry, so it could miss a gap that needs orbitals or charges to order, or atoms to pair."], "caution": "The crystal's structure or ground state is in some doubt; see the notes after the results.", "values": {"band_gap_eV": 0.0, "band_gap_with_spin_orbit_eV": 0.0}, "structure": {"cell": {"a": 5.56, "b": 8.008, "c": 5.771, "beta": 90.08}, "sites": [["Ca", "2e", 0.0153, 0.25, 0.4418], ["Ca", "2e", 0.4836, 0.25, 0.9465], ["Sn", "2a", 0, 0, 0], ["Sb", "2d", 0.5, 0, 0.5], ["O", "2e", 0.6002, 0.25, 0.5369], ["O", "2e", 0.8898, 0.25, 0.0427], ["O", "4f", 0.1943, 0.0573, 0.7022], ["O", "4f", 0.3008, 0.0572, 0.1986]], "relaxed_in": "r²SCAN", "starting_structure": "a calculated one from the Materials Project"}, "ground_state": {"method": "r²SCAN", "program": "dft", "energy_above_hull_meV_per_atom": 112, "band_gap_eV": 0.0, "band_gap_with_spin_orbit_eV": 0.0, "magnetic_order": "none"}, "notes_on_the_results": {"notes": ["When HSE06 is made self-consistent with spin–orbit coupling, there is still no gap.", "The remaining notes are on the crystal's structure and ground state.", "By the formula's charges, its Sb has a partly filled s shell, so in the real crystal those ions may split into two valences and open a gap. In our tests BaBiO₃, SrBiO₃ and BiO₂ were metals with one Bi site, but had gaps in lower forms with two."]}, "run_times": {"this_property": ["HSE06 single point with band energies (20 atoms, 60 k-points, bands at 6 k-points): 30 s on 16 vCPUs (AMD EPYC).", "r²SCAN+SOC single point with band energies (20 atoms, 96 k-points, with a search for the band edges over many further k-points): 33 s on 16 vCPUs (AMD EPYC).", "HSE06+SOC single point with band energies (20 atoms, 60 k-points, bands at 2 k-points): 4.1 min on 16 vCPUs (AMD EPYC).", "Together these used 82 vCPU-minutes."]}}